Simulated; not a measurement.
{"film": "amorphous In–Ga–Zn oxide (In:Ga:Zn = 2:3:1)", "defect": "one H in an oxygen vacancy", "method": "Plane-wave PAW DFT in VASP 6.6.1, with the potentials In_d, Ga_d_GW, Zn, O and H, at 450 eV, in a periodic amorphous cell of about 72 metal atoms, made self-consistent at the one k-point (¼, ¼, ¼). Each run begins with a rough one in PBEsol, which in a charged cell gives a BRMIX warning, as it starts from neutral atoms. Every run is a single point at a structure that r²SCAN relaxed in our DFT code, in a cell that a learned potential had quenched. A defect's structure is a minimum from a search about one site. It needn't be the lowest there, nor its charge the stable one. The cell has one defect for about 100 O, and a uniform background cancels any charge. Its O are matched to the perfect film's by the least movement, which also names any vacant site, and a distance from the defect is from the nearest of that site and its H. r²SCAN and LAK are meta-GGAs, and HSE06 is a screened hybrid. A quadrupole coupling, as NMR sees it, is C_Q = eQV_zz/h, where V_zz is the largest principal value in size of the electric field gradient at the nucleus, with the atoms at rest and no spin. η is that tensor's asymmetry, from 0 to 1, and near 1 the sign of C_Q means little. Q is 2.85783 for ²H, −25.58 for ¹⁷O, 772 for ¹¹⁵In, 107 for ⁷¹Ga and 122 for ⁶⁷Zn, in mb (Pyykkö, Mol. Phys. 116, 1328, 2018), the last good to 8%. The cores are frozen, so their polarisation is left out. The atoms described are any H, any hydroxyl's O, the nearest metal to any H on metal and, where electrons are trapped, the nearby metal or pair of metals whose spheres gain most s electrons in r²SCAN. Beside an H, those must also match the metals that hold the electrons in our DFT code. If that leaves no O or no metal, the most changed one is added, which is that within 4 Å whose 1s level the defect moves most, up or down. In, Ga and Zn count as bonded to O within 2.65, 2.35 and 2.5 Å, and to H within 2.45, 2.2 and 2.25, and H to O within 1.3.", "film's_making": "The film is modelled by 8 cubic, periodic and stoichiometric cells of 174 atoms, with no surface and no hydrogen of their own. A learned potential cooled each from a melt, at 10 K/ps from 1,900 to 700 K, at no pressure. r²SCAN relaxed the cells to zero pressure, though a cube keeps a shear stress of about 1 GPa, and aged them: it put a vacancy (neutral, and +2) or a proton at each O, or a hydride beside each metal atom, relaxed, undid that and relaxed again, and kept any form that was over 0.04 eV lower with no O–O or metal–metal bond. A wider search can still find lower ones. A sputtered or ALD film isn't made so, and its structure may differ.", "known_errors": "Against PySCF's r²SCAN with all electrons in 11 small molecules, the gradients at In, Ga and Zn were on average 10 to 12% too small with the usual potentials, and 2 to 4% with semicore ones, which free the next s and p shells. With either they were about 4% too small at O, and 3% too large at H. In four cells of amorphous InGaZnO₄, semicore potentials raised In's by 10%, Ga's by 9% and Zn's by 4%. No value here is corrected for that. In five defects' cells with the usual potentials, a cutoff of 600 eV or four k-points moved an element's in r²SCAN by under 1% on average. No larger cell was tried, and no second code has repeated a film.", "lab_check": "Against seven measured couplings of Zn, Ga and O in crystalline oxides and hydroxides, r²SCAN's median miss was 20%, which misses our bar of 15%, LAK's 20% and HSE06's 18%. r²SCAN's were 20 to 26% too small at three Ga, 43% at the one Zn, and up to 17% too large at three O. With semicore potentials, which we tried afterwards, its median miss was 18%. We found none at In or H, or in a film.", "series": "Quadrupole couplings: single H atoms in oxygen vacancies in amorphous In–Ga–Zn oxide (In:Ga:Zn = 2:3:1)", "cell": {"name": "cell 5, site 122", "atoms_with_no_defect": "In24 Ga36 Zn12 O102", "side_Å": 12.95, "film's_density_g/cm³": 5.81}, "charge": "+1", "hydrogen_is": "H on metal", "metals_about_the_vacant_site_in_the_perfect_film": "InGa2", "atoms_within_4_Å_of_the_defect_or_described_below,_by_their_numbers_in_this_cell,_xyz_in_Å": "the vacant site: 0.00 -0.39 0.19; H 173: 0.00 0.00 0.00; Ga 28: 1.39 -0.49 -0.68; O 134: 0.66 -2.37 -0.63; In 4: -2.51 -0.20 0.00; O 76: -0.12 -1.68 2.42; O 124: 2.30 1.34 -0.11; O 164: -1.96 1.92 -0.24; Ga 33: 1.07 -0.37 2.76; Ga 57: 0.44 -2.96 1.18; O 152: 1.54 0.12 -2.45; O 166: -2.14 0.50 2.04; O 114: 2.51 -0.81 1.76; In 20: -1.07 2.28 1.66; O 171: 0.69 1.47 2.67; O 122: -2.60 -2.10 1.01; O 86: 3.15 -1.26 -0.76; In 22: -0.92 2.78 -1.84; Ga 25: -0.23 -2.99 -2.14; O 168: 0.28 3.46 0.52; Zn 60: 1.95 2.72 1.17; Zn 61: -1.98 -1.58 2.95; O 88: -2.88 -1.17 -1.83; Ga 36: 0.23 -0.06 -3.72; O 99: -1.01 1.31 -3.44; O 155: -0.45 -1.77 -3.51; Ga 56: -2.21 -3.70 0.16", "about_this_form": ["The film doesn't go back once this defect is undone, so its changes include a lasting rearrangement."], "nuclei": [{"nucleus": "²H of atom 173", "is": "an H on metal", "neighbours_(and_how_many_O_each_metal_has)": "Ga at 1.63 Å (4 O); nearest O at 2.54 and 2.67 Å", "C_Q_MHz": {"r²SCAN": 0.063, "LAK": 0.066, "HSE06": 0.065}, "η": {"r²SCAN": 0.06, "LAK": 0.06, "HSE06": 0.07}}, {"nucleus": "¹⁷O of atom 86", "is": "the most changed O within 4 Å", "neighbours_(and_how_many_O_each_metal_has)": "Ga at 1.80 Å (4 O), Ga at 1.92 Å (4 O), In at 2.21 Å (6 O)", "from_the_defect_Å": 3.4, "in_the_perfect_film": "Ga at 1.87 Å (5 O), Ga at 1.88 Å (4 O), In at 2.14 Å (6 O)", "moved_from_there_Å": 0.22, "in_the_perfect_film_in_r²SCAN": {"C_Q_MHz": 4.87, "η": 0.69}, "C_Q_MHz": {"r²SCAN": 5.87, "LAK": 5.56, "HSE06": 6.1}, "η": {"r²SCAN": 0.98, "LAK": 0.99, "HSE06": 0.96}}, {"nucleus": "⁷¹Ga of atom 28", "is": "the nearest metal to an H on metal", "neighbours": "O at 1.87, 1.92, 2.02 and 2.12 Å; H at 1.63 Å; nearest metal In at 3.02 Å", "from_the_defect_Å": 1.63, "in_the_perfect_film": "O at 1.84, 1.86, 1.88 and 1.94 Å; nearest metal Ga at 2.84 Å", "moved_from_there_Å": 0.32, "in_the_perfect_film_in_r²SCAN": {"C_Q_MHz": 22.1, "η": 0.79}, "C_Q_MHz": {"r²SCAN": -26.9, "LAK": -26.9, "HSE06": -27.5}, "η": {"r²SCAN": 0.64, "LAK": 0.64, "HSE06": 0.64}}], "other_atoms_within_4_Å": {"columns": "the atom (and its neighbours), its distance from the defect in Å, C_Q in MHz in the perfect film in r²SCAN, the same here in r²SCAN, LAK and HSE06, and η here in r²SCAN", "rows": ["O 134 (Ga3) 2.24 4.28 5.17 4.89 5.35 0.79", "In 4 (5 O, was 6 O) 2.52 225 335 332 354 0.43", "O 76 (Ga2Zn) 2.57 5.30 6.03 5.70 6.19 0.29", "O 124 (In2GaZn, was In2Zn) 2.67 2.67 -2.44 -2.41 -2.37 0.88", "O 164 (In4) 2.75 -1.45 1.37 1.39 1.35 0.73", "Ga 33 (4 O) 2.78 7.4 17.7 17.7 18.5 0.34", "Ga 57 (4 O) 2.79 26.1 -9.3 -9.4 -9.5 0.98", "O 152 (InGa2) 2.89 3.78 3.86 3.59 4.07 0.48", "O 166 (In3Zn) 2.95 2.67 2.61 2.42 2.77 0.60", "O 114 (InGa2) 2.99 5.63 4.73 4.47 4.93 0.32", "In 20 (5 O) 3.02 150 172 170 180 0.72", "O 171 (InGa2Zn) 3.13 2.92 2.87 2.71 3.03 0.51", "O 122 (In2GaZn) 3.22 3.51 3.64 3.49 3.73 0.61", "In 22 (5 O) 3.46 -258 -244 -243 -257 0.69", "Ga 25 (4 O) 3.50 15.6 8.5 8.7 9.1 0.95", "O 168 (InGaZn) 3.51 -4.17 -4.02 -3.79 -4.22 0.88", "Zn 60 (4 O) 3.55 37.4 35.6 36.2 36.3 0.52", "Zn 61 (5 O) 3.60 -21.5 -22.3 -22.6 -23.1 0.66", "O 88 (InGaZn) 3.60 4.68 4.70 4.37 4.91 0.92", "Ga 36 (4 O) 3.73 -9.0 -7.7 -7.7 -7.9 0.87", "O 99 (InGa2) 3.81 5.60 5.71 5.25 5.98 0.53", "O 155 (Ga2Zn) 3.96 6.07 6.06 5.63 6.24 0.87", "Ga 56 (4 O) 3.99 10.8 8.5 8.5 9.0 0.81"]}, "run_times": ["r²SCAN ground state, with core levels and field gradients, in VASP, 2 runs (174 atoms): 584 to 768 s each on 16 vCPUs (AMD EPYC, Intel Xeon).", "LAK ground state, with core levels and field gradients, in VASP (174 atoms): 729 s on 16 vCPUs (AMD EPYC).", "HSE06 ground state, with core levels and field gradients, in VASP (174 atoms): 3,194 s on 16 vCPUs (AMD EPYC)."]}